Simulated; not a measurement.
{"step": "H2O* → OH* + H*", "covered_by": "Cl*, 6 in the cell, or 5.6 a nm²", "face": "Rh(211)", "about": "Part of a network of reactions for the thermal atomic layer deposition of Rh on itself. The slab was cut from the crystal at rev-vdW-DF2's lattice (a = 3.811 Å), and is 8.4 Å thick, with its lowest 50% of atoms held. It has (111) terraces three atoms wide, between (100) steps. In rev-vdW-DF2's tests of this slab with Cl, CO and an adatom, a finer k-mesh than the energies' moved an energy of adsorption by up to 0.02 eV (1.3%), a wider cell (where the site was the same) by 0.006 eV (0.4%), and more held layers by 0.03 eV (1.7%), where the percentages are of those energies' mean size. The clean slab has no moment in rev-vdW-DF2, but r²SCAN+rVV10 has a magnetic state that is 2 meV an atom lower, which isn't used.", "method": "Plane-wave PAW DFT in our DFT code. rev-vdW-DF2 made the structures and vibrations, from starts that learned potentials proposed, and r²SCAN+rVV10, optB88-vdW and RPBE are single points on those structures. optB88-vdW is close kin to rev-vdW-DF2, so their agreement shows little. RPBE has no dispersion, so it binds large fragments too weakly, to the slab and to each other. A star marks what is adsorbed. Energies are electronic, with no zero-point energy unless they say so. PET-MAD ran with D3 dispersion. The slab is Rh72, with its lowest 36 atoms held, in a cell of 1.07 nm² by 25 Å, with a dipole correction. Its k-mesh is 2×2 shifted for structures and 3×3 for energies, which are extrapolated from a Gaussian smearing of 0.2 eV. Each energy had a search for lower electronic states. rev-vdW-DF2's also tested for a magnet, and the other methods have spin only where it found one. In a bond or a structure the slab's atoms are marked (s) and the layer's (l), and z is from the slab's highest atom under the layer alone. Atoms count as bonded within 1.22 times the sum of their covalent radii plus 0.1 Å, and hollows of different stacking aren't told apart. Wavenumbers are with the slab held still, so by the reduced mass the stretch of a bond to one of its atoms is too low, by up to about half where that atom is much the lighter. The layer is held still too, so the stretch of a heavy atom's bond to one of its light atoms can be several times too low. The layer's copies are spectators, and whatever the equation names is added to them. Every structure has that same count, which stay whole on the slab but are arranged anew, and its energy is taken against the layer alone, as its own search arranged it, which needn't be the lowest way. What is added can squeeze the spectators into the rest of a small cell, which can cost more than on a wide face at this coverage. Only a metal atom that is added, bare or in a complex, may bond to spectators, and not if one of its ligands is their like. Any other bond to one counts as another species, and so as another step. Whether such a layer would form, or last at a process's temperature, isn't tested here. Each reactant and product is at its lowest found, in a cell of its own with the whole layer.", "the_layer_alone_in_rev-vdW-DF2": {"copies_by_their_bonds": {"Cl to 3 Rh": 3, "Cl to 2 Rh": 3}}, "search": "The learned potential PET-MAD began 18 scans and 40 guesses with the bonds half made, tried tops in 96 further arrangements of the spectators, and refined the lowest. DFT tried 3 of its lowest paths, and a lower one may exist. Moves between sites, of the spectators too, are taken to be faster than the step.", "known_errors": ["Against 15 barriers of small molecules on Ru, Rh, Ir and NiAl, derived from measurements (three are those of functionals that match molecular beams, one of them RPBE), the mean absolute error was 0.41 eV (46% of the mean size) in rev-vdW-DF2, 0.50 (55%) in r²SCAN+rVV10, 0.35 (39%) in optB88-vdW and 0.16 (18%) in RPBE. On average rev-vdW-DF2 put the 7 from the gas 0.56 eV (77%) too low, the 5 splittings on the surface 0.29 eV (31%) too low and the 3 recombinations 0.28 eV (22%) too high. In rev-vdW-DF2, 29 differences between them of over 0.2 eV (0.87 on average) were 58% off, and 86% had the right sign. So rev-vdW-DF2 missed our pass mark (0.2 eV and 25%, with differences under 50% off and 85% right in sign). RPBE met it. Trends between faces are barely tested. No measured case had a halogen, a precursor or a large ligand, or was on Mo or a silicide.", "That check is of clean faces. Among spectators only two values were checked, water's binding among O on Ru and CO's barrier to burning among O on Rh (with 0.44 of a layer, against the measured 0.5), and the mean absolute error was 0.18 eV (20% of the mean size) in rev-vdW-DF2, 0.33 (37%) in r²SCAN+rVV10, 0.18 (21%) in optB88-vdW and 0.27 (30%) in RPBE. These are too few for a pass.", "A lower arrangement may exist. A fragment that is no step's reactant has seldom had such a start.", "Of 161 random states and tops on covered faces, a search twice as long from another seed found one lower by over 0.1 eV for 29 (18%), by 1.12 eV at most, and only a higher one for 25. It found one for 1 of the 2 that had none.", "In 14 random cases with no spin in the narrower cells, VASP's r²SCAN+rVV10 gave the saddles' heights over their two ends within 0.008 eV of this program's on average (1.0% of their mean size), and 0.04 eV at worst."], "outcome": "The top is a saddle that was converged on DFT's forces, with a negative curvature along its mode. DFT relaxations from its two sides gave the structures before and after it. Those could stop at 0.05 eV/Å, so either may be a shelf and no true minimum.", "top_above_the_reactants_eV": {"covered": {"rev-vdW-DF2": 1.13, "r²SCAN+rVV10": 1.23, "optB88-vdW": 1.15, "RPBE": 1.24, "range": "0.11 eV, 9% of their mean size (0.10 eV without RPBE)"}, "clean": {"rev-vdW-DF2": 0.64, "r²SCAN+rVV10": 0.65, "optB88-vdW": 0.69, "RPBE": 0.86}}, "top_above_the_free_molecule_eV": {"covered": {"rev-vdW-DF2": 0.4, "r²SCAN+rVV10": 0.31, "optB88-vdW": 0.4, "RPBE": 1.04, "range": "0.73 eV, 136% of their mean size (0.09 eV without RPBE)", "signs": "agree"}, "clean": {"rev-vdW-DF2": -0.01, "r²SCAN+rVV10": -0.15, "optB88-vdW": 0.04, "RPBE": 0.63}}, "top_above_the_products_eV": {"covered": {"rev-vdW-DF2": 0.67, "r²SCAN+rVV10": 0.8, "optB88-vdW": 0.69, "RPBE": 0.7, "range": "0.13 eV, 18% of their mean size (0.13 eV without RPBE)"}, "clean": {"rev-vdW-DF2": 1.13, "r²SCAN+rVV10": 1.23, "optB88-vdW": 1.18, "RPBE": 1.26}}, "reaction_energy_eV": {"covered": {"rev-vdW-DF2": 0.45, "r²SCAN+rVV10": 0.43, "optB88-vdW": 0.45, "RPBE": 0.54, "range": "0.11 eV, 24% of their mean size (0.02 eV without RPBE)", "signs": "agree"}, "clean": {"rev-vdW-DF2": -0.49, "r²SCAN+rVV10": -0.58, "optB88-vdW": -0.49, "RPBE": -0.4}}, "rise_of_the_top_from_the_clean_face_eV": {"rev-vdW-DF2": 0.42, "r²SCAN+rVV10": 0.46, "optB88-vdW": 0.36, "RPBE": 0.4, "range": "0.10 eV, 24% of their mean size (0.10 eV without RPBE)", "signs": "agree"}, "rates": {"about": "By transition-state theory, at kT/h over the highest in free energy of the top and the two sides, with no tunnelling, diffusion or count of equivalent paths. Where two fragments meet, a constant is per site, and is to be multiplied by both coverages. The adsorbate's atoms vibrate harmonically on a rigid slab, with imaginary modes and those under 50 cm⁻¹ raised to that, which understates the entropy of what is loosely bound. They leave out the layer's own vibrations and the entropy of its arrangements.", "°C": [200, 300, 400], "forward": {"rev-vdW-DF2_zero_point_change_to_the_top_eV": -0.22, "rev-vdW-DF2_prefactor_over_the_top_at_300_°C_per_s": "3.3e+12", "log10_rate_constant_per_s": {"rev-vdW-DF2": [2.8, 4.6, 5.8], "r²SCAN+rVV10": [1.7, 3.7, 5.0], "optB88-vdW": [2.6, 4.4, 5.6], "RPBE": [1.6, 3.6, 4.9], "range": [1.2, 1.0, 0.9], "range_without_RPBE": [1.1, 0.9, 0.8]}}, "backward": {"rev-vdW-DF2_zero_point_change_to_the_top_eV": -0.1, "rev-vdW-DF2_prefactor_over_the_top_at_300_°C_per_s": "1.1e+13", "log10_rate_constant_per_s": {"rev-vdW-DF2": [6.8, 8.0, 8.8], "r²SCAN+rVV10": [5.5, 6.9, 7.9], "optB88-vdW": [6.7, 7.8, 8.7], "RPBE": [6.6, 7.8, 8.6], "range": [1.3, 1.1, 0.9], "range_without_RPBE": [1.3, 1.1, 0.9]}}, "from_the_gas": {"about": "Of an ideal gas that is trapped at every collision, and then either leaves or takes this step, on 15 sites a nm². It assumes a free way to where the path begins, which may be a ready hole in the layer, so the real chance may be orders of magnitude lower.", "collisions_per_site_and_s_at_10_Pa": [19000.0, 17000.0, 16000.0], "log10_chance_per_collision_if_the_way_in_is_free": {"rev-vdW-DF2": [-6.0, -5.4, -5.0], "r²SCAN+rVV10": [-5.0, -4.6, -4.3], "optB88-vdW": [-6.0, -5.4, -5.0], "RPBE": [-12.8, -11.0, -9.7], "range": [7.8, 6.4, 5.4], "range_without_RPBE": [1.0, 0.8, 0.7]}}}, "in_rev-vdW-DF2": {"apart": {"H2O*": "O to 1 Rh", "H*": "H to 2 Rh", "OH*": "O to 2 Rh"}, "along_the_path": {"before": {"eV_against_the_top_on_the_structures_mesh": -1.07, "parting_O1–H2_Å": 0.98, "bonded": "O to 1 Rh"}, "top": {"eV_against_the_top_on_the_structures_mesh": 0.0, "parting_O1–H2_Å": 1.6, "bonded": "O to 1 Rh; H to 1 Rh"}, "after": {"eV_against_the_top_on_the_structures_mesh": -0.23, "parting_O1–H2_Å": 2.57, "bonded": "O to 1 Rh; H to 2 Rh"}}, "at_the_top": {"bonds_to_the_slab_Å": {"O1–Rh(s)": [2.03], "H2–Rh(s)": [1.76]}, "own_bonds_Å": {"O1–H3": 0.98}, "bader_charge_e": -0.26, "bader_charges_e": {"O1": -0.94, "H2": 0.14, "H3": 0.55}, "work_function_eV": {"the_layer_alone": 5.68, "with_it": 5.75}, "wavenumbers_cm-1": "667i 133 314 352 495 619 747 813 3551", "to_the_nearest_spectators_Å": ["H2–Cl(l) 2.69", "H3–Cl(l) 2.93", "H3–Cl(l) 2.94"], "structure_Å": "O1 0.00 0.00 0.99; H2 -1.24 -0.78 0.34; H3 0.58 -0.71 1.35; Rh(s) 0.82 0.71 -0.74; Rh(s) -2.73 -1.69 0.11; Cl(l) -3.46 -0.12 1.71; Cl(l) 3.50 -0.90 1.51; Cl(l) 0.71 -3.62 1.72"}}, "run_times": ["a search for a fragment's layers with the learned potential PET-MAD (90 atoms): 3,252 s on 16 vCPUs (AMD EPYC).", "anneals by molecular dynamics, and relaxations with a learned potential, and not DFT (78 atoms): 102 s on one shared H100.", "relaxations with a learned potential, and not DFT (78 atoms): 1 s on one shared H100.", "rev-vdW-DF2 relaxation of a slab in our DFT code, 4 runs (78 atoms): 85 to 139 s each on 16 vCPUs (AMD EPYC).", "rev-vdW-DF2 single point on a slab in our DFT code, with a search for lower electronic states, 3 runs (78 to 81 atoms): 26 to 420 s each on 16 vCPUs (AMD EPYC, Intel Xeon).", "a search for a fragment's poses with the learned potential PET-MAD (75 atoms): 147 s on 16 vCPUs (AMD EPYC).", "a search for a step's saddles with the learned potential PET-MAD, 2 runs (75 to 81 atoms): 1,135 to 1,868 s each on 16 vCPUs (AMD EPYC, Intel Xeon).", "a search for a fragment's poses among spectators with the learned potential PET-MAD (81 atoms): 289 s on 16 vCPUs (AMD EPYC).", "rev-vdW-DF2 search for a saddle and its ends in our DFT code, with the learned potential PET-MAD choosing the steps (81 atoms): 1,089 s on 16 vCPUs (AMD EPYC).", "r²SCAN+rVV10 single point on a slab in our DFT code, with a search for lower electronic states, 2 runs (78 to 81 atoms): 173 to 249 s each on 16 vCPUs (AMD EPYC).", "optB88-vdW single point on a slab in our DFT code, with a search for lower electronic states, 2 runs (78 to 81 atoms): 43 to 74 s each on 16 vCPUs (AMD EPYC).", "RPBE single point on a slab in our DFT code, with a search for lower electronic states, 2 runs (78 to 81 atoms): 42 to 60 s each on 16 vCPUs (AMD EPYC).", "rev-vdW-DF2 force constants of an adsorbate by finite differences in our DFT code (81 atoms): 340 s on 16 vCPUs (Intel Xeon)."]}